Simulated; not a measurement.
{"formula": "PtHg2", "space_group": "P4/mmm", "property": "sound speeds, the Debye temperature, and rough estimates of the thermal conductivity", "method": {"name": "Christoffel's equation for sound, starting from the crystal as relaxed in revPBE", "program": "dft", "run_in": "revPBE", "by_quantity": ["Debye temperature, longitudinal speed of sound, transverse speed of sound: revPBE, from the elastic constants"], "in_general": "The elastic constants, from strained cells in the ground state's own method, give the speeds and the Debye temperature. Cahill's model gives the conductivity of a glass, and Slack's formula a rough one for the crystal, with no scattering calculated and the anharmonicity guessed from Poisson's ratio. In our test on 51 measured crystals, with r²SCAN's elastic constants, Slack's was typically off by a factor of 2.6, either way. The ground state's own program gives the stresses. Our own scripts fit the elastic constants to them, and apply the published formulas."}, "values": {"longitudinal_sound_speed_of_a_polycrystal_in_km/s": 2.77, "shear_sound_speed_of_a_polycrystal_in_km/s": 1.31, "Debye_mean_of_the_sound_speeds_in_km/s": 1.43, "highest_sound_speed_in_any_direction_in_km/s": 3.49, "lowest_sound_speed_in_any_direction_in_km/s": 0.88, "acoustic_impedance_of_a_polycrystal_in_MRayl": 38.5, "Debye_temperature_from_the_elastic_constants_in_K": 149, "least_lattice_thermal_conductivity_at_300_K_by_Cahill's_model_in_W/(m_K)": 0.35, "lattice_thermal_conductivity_at_300_K_by_Slack's_formula_in_W/(m_K)": null}, "structure": {"cell": {"a": 4.881, "c": 2.988}, "sites": [["Pt", "1a", 0, 0, 0], ["Hg", "2e", 0, 0.5, 0.5]], "relaxed_in": "revPBE", "starting_structure": "a measured one from the Crystallography Open Database"}, "notes_on_the_results": {"notes": ["Sound, from the elastic constants by the DFT code's revPBE: in a polycrystal 2.77 km/s lengthwise and 1.31 in shear, from a bulk modulus of 74.9 GPa, a shear modulus of 23.8 GPa and a density of 13.91 g/cm³. Its acoustic impedance is 38.5 MRayl.", "The three waves' speeds in km/s are 2.89, 1.20 and 0.88 along a; 3.49, 1.20 and 1.20 along c. Over all directions they range from 0.88 to 3.49.", "Debye temperature: 149 K, from a mean speed of 1.43 km/s, which is over the single crystal's directions and weights the slowest waves most.", "Cahill's model gives 0.35 W/(m K) at 300 K for the conductivity that its lattice would have as a glass, which is roughly the least that it could have.", "In revPBE it is a metal, whose electrons carry and scatter heat, so Slack's estimate is left out."]}, "run_times": {"this_calculation": ["revPBE relaxation in a fixed cell for the elastic constants, 4 runs (3 atoms, 5,625 k-points, 1 step): 5 to 11 s each on 16 vCPUs (AMD EPYC), summing to 33 s."]}}